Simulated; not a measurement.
{"formula": "La4Os6O19", "space_group": "I23", "property": "optical response and colour of a metal", "method": {"name": "r²SCAN", "program": "dft", "known_error": "In our tests on 21 metals, its reflectance near 633 nm missed the measured one by 4 percentage points in the median, but by 19 to 28 in copper, TiN and AuAl₂, and in an earlier test by 38 in VN."}, "notes": ["The spectrum is that of independent particles, without local fields or spin–orbit coupling. The free electrons' damping isn't calculated, but taken as 0.1 eV. The transitions between bands are smeared by 0.1 eV, and their lifetimes, which would smooth peaks and dips, are left out.", "A reflectance is a flat surface's at normal incidence, and the colour is that of its mirror reflection in daylight. They and ε are means over polarisations. The film is free-standing and has that mean ε, and the sunlight is AM1.5G. The sphere is far smaller than the wavelength, and a value for a range is a mean over photon energy. The dip is the lowest clear local minimum from 390 to 750 nm, and its place is only rough.", "The remaining notes are on the crystal's structure and ground state.", "Without a U, r²SCAN can turn an insulating oxide or halide with moments into a metal.", "The magnetic orders were compared without spin–orbit coupling, which is strong on Os, and can change which is lowest.", "r²SCAN can give a metal moments that are too large, or that the real one lacks, and can choose the wrong order."], "caution": "Some of these results are doubtful; see the notes after them.", "values": {"unscreened_plasma_energy_of_free_electrons_eV": null, "lowest_plasmon_eV": null, "interband_onset_eV": null, "reflectance_percent": {"450 nm": 25, "550 nm": 18, "633 nm": 16, "650 nm": 16}, "permittivity_at_633_nm": {"ε1": 4.9, "ε2": 1.8}, "dip_in_reflectance": {"wavelength_nm": 650, "reflectance_percent": 16}, "interband_ε2": {"0.5 eV": 11, "0.75 eV": 10, "1 eV": 9.3, "1.25 eV": 6.2, "1.5 eV": 3.7, "2 eV": 1.7, "3 eV": 2.8, "5 eV": 2.8}, "colour_CIELAB": {"L*": 49, "a*": 2, "b*": -13, "C*": 13}, "sunlight_absorbed_by_an_opaque_piece_percent": 76, "daylight_through_a_10_nm_film_percent": 83, "width_of_hyperbolic_range_eV": null, "absorption_of_a_small_sphere_in_water_um2_per_um3": {"400 to 700 nm": 3.7, "700 to 1350 nm": 8.1}, "mean_interband_ε2_from_800_to_2500_nm": 8.2}, "structure": {"cell": {"a": 9.048}, "sites": [["La", "8c", 0.1594, 0.1594, 0.1594], ["Os", "12e", 0.3649, 0.5, 0], ["O", "2a", 0, 0, 0], ["O", "12d", 0.3237, 0, 0], ["O", "24f", 0.0226, 0.3441, 0.7169]], "relaxed_in": "r²SCAN", "starting_structure": "a measured one from the Crystallography Open Database"}, "ground_state": {"method": "r²SCAN", "program": "dft", "energy_above_hull_meV_per_atom": 0, "magnetic_order": "ferrimagnetic"}, "notes_on_the_results": {"notes": ["In this method it is a semimetal, whose few free carriers depend on how the Fermi level is smeared. Their plasma energy comes out about 0.2 eV (0.2 along a, 0.2 along b and 0.1 along c), which is too rough to count as a value, and the plasmon gets none either.", "Up to 8 eV, the mean ε₂ of the transitions between bands has local peaks of 11 at 0.6 eV and 8.7 at 3.5 eV. It is already over 1 at 0.3 eV, the lowest energy that is looked at, so no onset is given. But it falls under 1 higher up. Counting only energies below 5 eV, it stays there longest from 2.31 eV, and that stretch ends at 2.62 eV.", "At 633 nm, depending on the polarisation, the reflectance runs from 14 to 17%, a contrast of 3 points.", "Between 0.5 and 5 eV, a small sphere of it in water absorbs with its most prominent peak at 4.24 eV, where its cross-section for each volume is 33 μm² per μm³ and ε is 2.3 + 4.9i for the polarisation that absorbs most. The sphere's plasmon needs ε₁ near −3.5 and a small ε₂.", "These are the figures of the magnetic order that is given, and can change much with that order. The plasma energy and colour can be far off if the moments are false. Its magnetic order, with its orbitals, has less symmetry than the structure, and so adds to any difference between polarisations. Domains, or warmth, would average that part out. r²SCAN misplaces the f levels of La, so the transitions from or to them are unreliable.", "The order of its spins splits polarisations that the structure makes alike, so its contrast between polarisations and any hyperbolic range may owe something to that order, and aren't given as values.", "The remaining notes are on the crystal's structure and ground state.", "In its magnetic order, a distortion shifts atoms by up to 0.01 Å, which is averaged out in the structure that is given.", "Spin–orbit coupling takes the ground state's density of states at the Fermi level from 0.03 to 0.09 per eV per atom."]}, "run_times": {"this_property": ["r²SCAN single point with independent-particle optics (29 atoms, 256 k-points, 323 bands, k·p interpolation between the k-points, spin-polarised): 5.6 min on 16 vCPUs (AMD EPYC)."]}}